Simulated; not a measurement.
{"step": "IrCl* + H* → Ir* + HCl*", "face": "IrSi(011)", "about": "Part of a network of reactions for the thermal atomic layer deposition of IrSi on itself. The slab was cut from the crystal at rev-vdW-DF2's lattice (a = 5.556, b = 3.295, c = 6.265 Å), and is 7.4 Å thick, with its lowest 50% of atoms held and Si outermost. In rev-vdW-DF2 it had the lowest surface energy, by only 1 to 3%, of 38 endings of 9 low-index faces that aren't polar, each in its smallest cell, at chemical potentials midway between those of the film's equilibria with its two neighbouring solids. In rev-vdW-DF2's tests of this slab with Cl, CO and an adatom, a finer k-mesh than the energies' moved an energy of adsorption by up to 0.03 eV (1.6%), and more held layers by 0.07 eV (4.1%), where the percentages are of those energies' mean size.", "method": "Plane-wave PAW DFT in our DFT code. rev-vdW-DF2 made the structures and vibrations, from starts that learned potentials proposed, and r²SCAN+rVV10, optB88-vdW and RPBE are single points on those structures. optB88-vdW is close kin to rev-vdW-DF2, so their agreement shows little, and RPBE has no dispersion, so it binds large fragments too weakly. A star marks what is adsorbed. Each fragment is alone in its cell on a clean face, where a film that grows is crowded and rough. Energies are electronic, with no zero-point energy unless they say so. The slab is Ir48Si48, with its lowest 48 atoms held, in a cell of 1.57 nm² by 25 Å, with a dipole correction. Its k-mesh is 2×2 shifted for structures and 2×2 shifted for energies, which are extrapolated from a Gaussian smearing of 0.2 eV. Each energy had a search for lower electronic states. rev-vdW-DF2's also tested for a magnet, and the other methods have spin only where it found one. Wavenumbers are with the slab held still, so by the reduced mass the stretch of a bond to one of its atoms is too low, by up to about half where that atom is much the lighter. Reactants and products are each at their lowest found, and apart, from runs that aren't among those timed here. Atoms count as bonded within 1.22 times the sum of their covalent radii plus 0.1 Å, and hollows of different stacking aren't told apart.", "search": "The learned potential PET-MAD began 18 scans and 40 guesses with the bonds half made, and refined the lowest, which it also tried at 24 other places. Another learned potential climbed from 32 copies of the lowest tops. DFT tried 1 of the lowest paths, and a lower one may exist. Moves between sites and conformers are taken to be faster than the step. One calculator jumped between all these structures, which is the likely cause of any warning on its trajectory's energy.", "known_errors": ["Against 15 barriers of small molecules on Ru, Rh, Ir and NiAl, derived from measurements (three are those of functionals that match molecular beams, one of them RPBE), the mean absolute error was 0.41 eV (46% of the mean size) in rev-vdW-DF2, 0.50 (55%) in r²SCAN+rVV10, 0.35 (39%) in optB88-vdW and 0.16 (18%) in RPBE. On average rev-vdW-DF2 put the 7 from the gas 0.56 eV (77%) too low, the 5 splittings on the surface 0.29 eV (31%) too low and the 3 recombinations 0.28 eV (22%) too high. In rev-vdW-DF2, 29 differences between them of over 0.2 eV (0.87 on average) were 58% off, and 86% had the right sign. So rev-vdW-DF2 missed our pass mark (0.2 eV and 25%, with differences under 50% off and 85% right in sign). RPBE met it. Trends between faces are barely tested. No measured case had a halogen, a precursor or a large ligand, or was on Mo or a silicide.", "In all 26 whole reactions that were checked against tabulated enthalpies (of metal halides, carbonyls and RuO₄), all four methods put the way from the gaseous precursor to the film too far uphill, by a mean 1.6 to 1.9 eV a molecule (47% to 57% of the mean size). Their spread doesn't show this error, and how it's shared among the steps is unknown.", "A random 162 steps were searched again on PET-MAD alone, about three times as hard and from another seed. In rev-vdW-DF2 its top was over 0.1 eV lower (about 14% of a typical barrier) in 24, and that much higher in 11. Only 10 of the lower ones were converged saddles that lead to the products, and those were at most 0.5 eV lower.", "As a test of the program alone, VASP made r²SCAN+rVV10 single points on the same structures for 1099 steps of smaller fragments without spin. Its barriers differed from our DFT code's by a mean 0.004 eV (0.6% of their mean size), and by at most 0.03."], "outcome": "On the lowest proposed path DFT couldn't converge this step's saddle, so the barrier is only an estimate, which may be too high or too low. The top is no stationary point: DFT relaxed it with its reacting coordinates held where PET-MAD's path was highest, and with springs on any other bond within the adsorbate that was about to part. ", "reaction_energy_eV": {"rev-vdW-DF2": 1.44, "r²SCAN+rVV10": 1.71, "optB88-vdW": 1.35, "RPBE": 1.3, "range": "0.41 eV, 28% of their mean size (0.36 eV without RPBE)", "signs": "agree"}, "in_rev-vdW-DF2": {"apart": {"IrCl*": "Ir to 4 Ir and 2 Si", "H*": "H to 1 Ir", "Ir*": "Ir to 4 Ir and 2 Si", "HCl*": "no bond to the slab"}, "at_the_top": {"bonds_to_the_slab_Å": {"Ir1–Si(s)": [2.24, 2.33], "Ir1–Ir(s)": [2.56, 2.66, 2.73, 2.85], "Cl2–Si(s)": [2.66]}, "own_bonds_Å": {"Cl2–H3": 1.46}, "bader_charge_e": -1.06, "bader_charges_e": {"Ir1": -0.91, "Cl2": -0.39, "H3": 0.24}, "work_function_eV": {"clean": 4.95, "with_it": 5.0}, "d_band_centre_of_the_bonded_atoms_when_clean_eV": -2.11, "largest_move_of_a_slab_atom_Å": 0.66, "wavenumbers_cm-1": "169i 47 82 123 139 158 443 529 1109"}}, "run_times": ["a search for a fragment's poses with the learned potential PET-MAD (98 atoms): 130 s on 16 vCPUs (AMD EPYC).", "a search for a step's saddles with the learned potential PET-MAD (99 atoms): 1,947 s on 16 vCPUs (AMD EPYC).", "rev-vdW-DF2 search for a saddle and its ends in our DFT code, with the learned potential PET-MAD choosing the steps, 2 runs (99 atoms): 448 to 2,716 s each on 16 vCPUs (AMD EPYC).", "rev-vdW-DF2 relaxation of a slab in our DFT code (96 atoms): 55 s on 16 vCPUs (AMD EPYC).", "rev-vdW-DF2 single point on a slab in our DFT code, with a search for lower electronic states, 3 runs (96 to 99 atoms): 29 to 266 s each on 16 vCPUs (AMD EPYC).", "r²SCAN+rVV10 single point on a slab in our DFT code, with a search for lower electronic states, 2 runs (96 to 99 atoms): 116 to 178 s each on 16 vCPUs (AMD EPYC).", "optB88-vdW single point on a slab in our DFT code, with a search for lower electronic states, 2 runs (96 to 99 atoms): 31 to 109 s each on 16 vCPUs (AMD EPYC, Intel Xeon).", "RPBE single point on a slab in our DFT code, with a search for lower electronic states, 2 runs (96 to 99 atoms): 21 to 74 s each on 16 vCPUs (AMD EPYC).", "searches for saddles and their ends with a learned potential, and not DFT (99 atoms): 24 s on one shared H100.", "rev-vdW-DF2 force constants of an adsorbate by finite differences in our DFT code (99 atoms): 621 s on 16 vCPUs (Intel Xeon)."]}